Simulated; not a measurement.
{"title": "On fluorinated monoclinic ZrO₂(-111), with 18.0 F per nm², Si(CH₃)₄ hands one CH₃ to one Zr atom, and leaves with one of the surface's halogen atoms", "sort": "barrier of a ligand exchange", "process": "A model of a step in thermal atomic layer etching. Materials and reagents are varied systematically, so this pair needn't be a known or workable etch.", "equation": "F* + Si(CH₃)₄ → CH₃* + SiF(CH₃)₃", "notation": "A star marks what is bound to the surface. Each gas is the one written molecule, though some would condense or form dimers, as those of Al and Ga do strongly.", "surface": "fluorinated monoclinic ZrO₂(-111), with 18.0 F per nm². The reacting atom is one of the top Zr atoms, chosen for its bonds to F. It starts with 5 F and 3 O as neighbours, of which 1 F is terminal. Only paths that hand the ligand to that atom were searched.", "series": [{"series": "On fluorides and fluorinated surfaces, Si(CH₃)₄ hands one CH₃ to a metal atom, and leaves with one of the surface's halogen atoms", "what_changes": "the surface", "here": "fluorinated monoclinic ZrO₂(-111), with 18.0 F per nm²"}, {"series": "On fluorinated monoclinic ZrO₂(-111), with 18.0 F per nm², a reagent hands one CH₃ to one Zr atom, and leaves with one of the surface's halogen atoms", "what_changes": "the reagent", "here": "Si(CH₃)₄"}, {"series": "On fluorinated monoclinic ZrO₂(-111), with 18.0 F per nm², Si(CH₃)₃L hands one L to one Zr atom, and leaves with one of the surface's halogen atoms", "what_changes": "the ligand L", "here": "CH₃"}, {"series": "On fluorinated monoclinic ZrO₂(-111), with 18.0 F per nm², SiL₄ hands one L to one Zr atom, and leaves with one of the surface's halogen atoms", "what_changes": "the ligand L", "here": "CH₃"}], "method": {"slab": "The slab was cut from the bulk crystal, with 3 trilayers, of which the lowest is held. Some of the top layer's O were each exchanged for two F, at places that were sought with the learned potential PET-MAD and ranked in r²SCAN+rVV10. That layer is an oxyfluoride, with about a quarter of the F below the surface. Its back has the same ending, which is held too. For this record DFT relaxed all but the 48 held atoms of the slab's 132 (Zr₃₆O₄₈F₄₈), in a periodic cell of 11.97 by 12.18 Å at 114° (1.33 nm²) that is 30 Å high.", "dft": "Plane-wave PAW DFT, with a cutoff of 570 eV (around which the plane waves fade out), the Γ point alone, Gaussian smearing of 0.02 eV and a dipole correction. Each gas is one molecule in a box, at the same cutoff. Structures were converged on r²SCAN+rVV10's own forces, to 0.03 eV/Å unless a doubt says otherwise, by our optimiser, in which a learned potential only chooses the next point. Each energy is then a single point with a search for lower electronic states, magnetic ones included. The values in HSE06-D3(BJ), rev-vdW-DF2, RPBE and ωB97M-V are such single points on r²SCAN+rVV10's structures, and not those methods' own minima or saddles. RPBE has no dispersion term, so can put a state that dispersion binds, as it does a large adsorbed molecule, far too high.", "search": "Paths were searched with the potential PET-MAD (PET-MAD-S 1.6, learned from r²SCAN without spin), with D3(BJ) added. From 60 choices of reacting atoms it relaxed 223 poses with the bonds half made, tried to climb from 32 of them to saddles, and drove the bonds from 20 other starts, and found 41 paths, repeats included. The choices were of these sorts: Si goes to a terminal F of the same Zr atom; Si goes to a terminal F that isn't bonded to that Zr atom; Si goes to a bridging F of the same Zr atom; Si goes to a bridging F that isn't bonded to that Zr atom. 3 of the lowest paths were then tried in DFT. The record gives one that runs downhill from the gas if there is one, and otherwise the lowest, preferring those without side reactions. Each saddle has a negative curvature in DFT, and was followed down on both sides. A lower path, or another reaction altogether, may exist. Any barrier between the gas and the path's start wasn't searched for in DFT. Where a path's products lie above its saddle, it was ranked mostly by their energy in the potential. The potential also searched for deeper bound states, from about 30 starts in which the ligand had already passed. By the potential, none was deep enough for its rise to the products to exceed the path's largest.", "zero_point_terms": "They are harmonic, from the vibrations of 20 atoms at and around the reacting bonds, with all the others held.", "warnings": "The optimiser's points go through the program's interface for dynamics, which can warn of a trajectory's energy whenever the search jumps to an unrelated structure. A real change of electronic state at a given structure shows against its single point, and is then listed as a doubt."}, "known_errors": ["This sort missed our check against the temperatures at which chlorosilanes begin to exchange Cl for F on fluoride powders, which tests only an order. Over 14 cases, the path's highest point over the free reagent in r²SCAN+rVV10 put 16 of 22 like pairs (73%) in the measured order, where the mark was 75% and chance gives 50%. No other reagent or sort of surface was tested. Si(CH₃)₄, which doesn't react, lay above SiCl₄ on 5 of the 5 fluorides that have both values, where the mark was 5 of 6. No single step's measured barrier was found.", "A search with twice the effort and another seed led DFT to a highest saddle or a product over 0.1 eV lower in 8 of 28 repeated cases (by up to 1.19 eV), and to another sort of outcome in 3. On bare oxides alone, it found a lower one in 4 of 7. A finer k-mesh changed 14 cases' energies by 0.003 eV on average (0.4% of their mean size), and by at most 0.01.", "Molecules and crystals passed our check of the changes between like cases, against measured or tabulated enthalpies, which include the vibrations that these energies lack. r²SCAN+rVV10's mean errors, with their shares of the enthalpies' mean size, were 0.17 eV (5%) for 19 sublimations of halides, 0.10 eV (9%) for 13 gaseous dimers and adducts, 0.31 eV (33%) for 9 gas reactions that each exchange two to four F for Cl (half of it from InF₃ alone) and 0.33 eV (35%) for 4 reactions that form gaseous acetylacetonates. In the first two groups its values mostly lie above the enthalpies. On r²SCAN+rVV10's structures the four shares were 4, 8, 50 and 52% in HSE06-D3(BJ); 11, 10, 39 and 46% in rev-vdW-DF2; 43, 42, 41 and 53% in RPBE; 4, 5, 35 and 24% in ωB97M-V.", "Energies are electronic ones, extrapolated to no smearing, with no zero-point, thermal or entropy terms and no spin–orbit coupling. They hold for this slab and coverage, and the slab's size wasn't varied for this case."], "doubts": ["Some of these results are doubtful; see the notes after them."], "reacting_bonds": {"site_and_mechanism": "Si goes to a terminal F that isn't bonded to that Zr atom", "bonds_to_form": ["C134–Zr112", "Si133–F129"], "bonds_to_break": ["Si133–C134"]}, "outcome": "One saddle was found on the path. The step's largest rise is from the adsorbed complex to the products apart.", "values": [{"quantity": "barrier", "definition": "The energy of the saddle less that of the adsorbed complex. The path itself starts 0.25 eV above the latter, and no barrier between those two was calculated.", "eV": {"r²SCAN+rVV10": 1.59, "HSE06-D3(BJ)": 1.58, "rev-vdW-DF2": 1.63, "RPBE": 2.59, "ωB97M-V": 1.49}, "agreement": "The slab's 4 methods with dispersion span 0.14 eV, or 9% of r²SCAN+rVV10's value.", "zero_point_term_to_add_eV": {"r²SCAN+rVV10": 0.01}}, {"quantity": "saddle's energy from the gas", "definition": "The energy of the saddle less that of the reactants apart. It's negative where the saddle lies below the gas's level.", "eV": {"r²SCAN+rVV10": 1.19, "HSE06-D3(BJ)": 1.08, "rev-vdW-DF2": 1.32, "RPBE": 2.87, "ωB97M-V": 1.06}, "agreement": "The slab's 4 methods with dispersion agree on the sign, and span 0.26 eV, or 22% of r²SCAN+rVV10's value. RPBE, without dispersion, has the same sign as r²SCAN+rVV10.", "zero_point_term_to_add_eV": {"r²SCAN+rVV10": 0.03}}, {"quantity": "reverse barrier", "definition": "The energy of the saddle less that of the path's end.", "eV": {"r²SCAN+rVV10": 1.0, "HSE06-D3(BJ)": 1.06, "rev-vdW-DF2": 0.88, "RPBE": 0.91, "ωB97M-V": 1.02}, "agreement": "The slab's 4 methods with dispersion span 0.18 eV, or 18% of r²SCAN+rVV10's value.", "zero_point_term_to_add_eV": {"r²SCAN+rVV10": -0.03}}, {"quantity": "largest rise", "definition": "Each method's own largest rise from one state to a later one, between the reactants and the products, among the states that it calculated. In r²SCAN+rVV10 it's from the adsorbed complex to the products apart.", "eV": {"r²SCAN+rVV10": 1.78, "HSE06-D3(BJ)": 1.65, "rev-vdW-DF2": 1.65, "RPBE": 2.87, "ωB97M-V": 1.78}, "agreement": "The slab's 4 methods with dispersion span 0.13 eV, or 7% of r²SCAN+rVV10's value.", "zero_point_term_to_add_eV": {"r²SCAN+rVV10": -0.03}}, {"quantity": "adsorption energy", "definition": "The energy of the adsorbed complex less that of the reactants apart. It's negative where the gas binds, before it reacts. Only places near the reacting sites were searched.", "eV": {"r²SCAN+rVV10": -0.39, "HSE06-D3(BJ)": -0.5, "rev-vdW-DF2": -0.32, "RPBE": 0.28, "ωB97M-V": -0.43}, "agreement": "The slab's 4 methods with dispersion agree on the sign, and span 0.18 eV, or 46% of r²SCAN+rVV10's value. RPBE, without dispersion, has the opposite sign to r²SCAN+rVV10.", "zero_point_term_to_add_eV": {"r²SCAN+rVV10": 0.02}}, {"quantity": "reaction energy", "definition": "The energy of the products apart less that of the reactants apart. It's negative where the step releases energy. The surface after was relaxed from this path's end, and may not be in its lowest form.", "eV": {"r²SCAN+rVV10": 1.39, "HSE06-D3(BJ)": 1.15, "rev-vdW-DF2": 1.33, "RPBE": 1.46, "ωB97M-V": 1.36}, "agreement": "The slab's 4 methods with dispersion agree on the sign, and span 0.24 eV, or 17% of r²SCAN+rVV10's value. RPBE, without dispersion, has the same sign as r²SCAN+rVV10.", "zero_point_term_to_add_eV": {"r²SCAN+rVV10": 0.0}}, {"quantity": "reaction energy before anything leaves", "definition": "The energy of the path's end less that of the reactants apart.", "eV": {"r²SCAN+rVV10": 0.19, "HSE06-D3(BJ)": 0.02, "rev-vdW-DF2": 0.44, "RPBE": 1.95, "ωB97M-V": 0.04}, "agreement": "The slab's 4 methods with dispersion agree on the sign, and span 0.42 eV, at least twice the size of r²SCAN+rVV10's value. RPBE, without dispersion, has the same sign as r²SCAN+rVV10.", "zero_point_term_to_add_eV": {"r²SCAN+rVV10": 0.06}}, {"quantity": "desorption energy of what leaves", "definition": "The energy of the products apart less that of the path's end. It includes the surface's relaxation afterwards, and no barrier to it was searched for.", "eV": {"r²SCAN+rVV10": 1.2, "HSE06-D3(BJ)": 1.13, "rev-vdW-DF2": 0.89, "RPBE": -0.49, "ωB97M-V": 1.32}, "agreement": "The slab's 4 methods with dispersion agree on the sign, and span 0.43 eV, or 36% of r²SCAN+rVV10's value. RPBE, without dispersion, has the opposite sign to r²SCAN+rVV10.", "zero_point_term_to_add_eV": {"r²SCAN+rVV10": -0.06}}, {"quantity": "reaction energy once the surface has settled", "definition": "The same equation's energy, with the surface after in the lowest form that a separate search found for the ligand on that atom. It was relaxed by DFT, at a cutoff of 570 eV throughout, and no path to it was calculated. This record's doubts don't cover that form.", "eV": {"r²SCAN+rVV10": 0.67, "rev-vdW-DF2": 0.71, "RPBE": 0.85, "HSE06-D3(BJ)": 0.62, "ωB97M-V": 0.65}, "agreement": "The slab's 4 methods with dispersion agree on the sign, and span 0.09 eV, or 13% of r²SCAN+rVV10's value. RPBE, without dispersion, has the same sign as r²SCAN+rVV10."}], "rate_constants": {"about": "log₁₀ of rates in s⁻¹ over one saddle at one site, by harmonic transition-state theory. Each takes its method's energies, and r²SCAN+rVV10's quantum vibrations of the atoms that the zero-point terms cover, with those under 50 cm⁻¹ raised to that. The spread is that of the methods with dispersion. It isn't the whole error, since tunnelling, other paths, anharmonic motion and the other atoms' entropy are left out. None is given where a barrier is too low for the theory, or from a molecule that the method binds by under 3kT. They haven't been checked against measurements, and aren't rates of growth or etching.", "tables": [{"of": "From the gas over the saddle. It's for a free site and an ideal gas at 1 Torr, and holds while adsorbed molecules mostly desorb again. None is given where they would mostly fill the site. The products lie above this saddle, so the whole step can be far slower.", "rates": [{"celsius": 150, "log10_per_second": {"r²SCAN+rVV10": -14.6, "HSE06-D3(BJ)": -13.2, "rev-vdW-DF2": -16.0, "RPBE": -34.5, "ωB97M-V": -13.0}, "spread_in_decades": 3.0}, {"celsius": 250, "log10_per_second": {"r²SCAN+rVV10": -11.7, "HSE06-D3(BJ)": -10.6, "rev-vdW-DF2": -12.9, "RPBE": -27.8, "ωB97M-V": -10.4}, "spread_in_decades": 2.5}, {"celsius": 350, "log10_per_second": {"r²SCAN+rVV10": -9.7, "HSE06-D3(BJ)": -8.8, "rev-vdW-DF2": -10.7, "RPBE": -23.3, "ωB97M-V": -8.7}, "spread_in_decades": 2.0}]}, {"of": "From the adsorbed complex over the saddle. The molecule can desorb instead, so this doesn't rank gases by how readily they react. The products lie above this saddle, so the whole step can be far slower.", "rates": [{"celsius": 150, "log10_per_second": {"r²SCAN+rVV10": -8.1, "HSE06-D3(BJ)": -8.0, "rev-vdW-DF2": -8.7, "RPBE": null, "ωB97M-V": -7.0}, "spread_in_decades": 1.7}, {"celsius": 250, "log10_per_second": {"r²SCAN+rVV10": -4.5, "HSE06-D3(BJ)": -4.5, "rev-vdW-DF2": -5.0, "RPBE": null, "ωB97M-V": -3.6}, "spread_in_decades": 1.4}, {"celsius": 350, "log10_per_second": {"r²SCAN+rVV10": -2.1, "HSE06-D3(BJ)": -2.0, "rev-vdW-DF2": -2.5, "RPBE": null, "ωB97M-V": -1.3}, "spread_in_decades": 1.2}]}, {"of": "Backwards from the path's end over the saddle. The molecule can desorb instead, so this doesn't rank gases by how readily they react.", "rates": [{"celsius": 150, "log10_per_second": {"r²SCAN+rVV10": 0.8, "HSE06-D3(BJ)": 0.2, "rev-vdW-DF2": 2.3, "RPBE": null, "ωB97M-V": 0.6}, "spread_in_decades": 2.1}, {"celsius": 250, "log10_per_second": {"r²SCAN+rVV10": 3.1, "HSE06-D3(BJ)": 2.5, "rev-vdW-DF2": 4.3, "RPBE": null, "ωB97M-V": 2.9}, "spread_in_decades": 1.8}, {"celsius": 350, "log10_per_second": {"r²SCAN+rVV10": 4.6, "HSE06-D3(BJ)": 4.1, "rev-vdW-DF2": 5.6, "RPBE": null, "ωB97M-V": 4.5}, "spread_in_decades": 1.5}]}]}, "states": {"about": "All of these are r²SCAN+rVV10's, unless a key names another method. An atom's number is its place in the cell, and a bonded neighbour is any atom within about 1.3 times the sum of the covalent radii, which at a saddle can be a mere contact. Energies count from the surface before the step, with any arriving gas far away. An imaginary wavenumber is from DFT's curvature along a direction that the optimiser's model gave, so its size is a lower limit. Stiff vibrations are the harmonic ones above 1300 cm⁻¹, of the atoms around the reacting bonds alone. A slab's gap and edges are those of the whole thin slab at its k-points, surface states and underside included, so they aren't the material's own. Where a molecule has no bound empty level, its LUMO is a state of its box. The dipole is the whole cell's, and is positive where its positive end is on top.", "in_order": [{"state": "the surface before the step", "is": "a minimum", "bonded_neighbours_Å": {"Zr112": "F131 1.89, F102 2.20, F118 2.23, F121 2.33, F117 2.41, O109 2.03, O88 2.17, O86 2.19", "F129": "Zr108 1.89"}, "bader_charges_e": {"Zr112": 2.78, "F129": -0.66}, "gap_eV": {"r²SCAN+rVV10": 4.72, "HSE06-D3(BJ)": 5.87}, "band_edges_from_the_vacuum_eV": {"r²SCAN+rVV10": {"highest_filled": -9.63, "lowest_empty": -4.91}, "HSE06-D3(BJ)": {"highest_filled": -10.51, "lowest_empty": -4.64}}, "dipole_e_Å": 0.02}, {"state": "the arriving gas", "is": "a molecule of SiC₄H₁₂", "lengths_Å": {"Si133–C134": 1.87}, "bonded_neighbours_Å": {"Si133": "C142 1.87, C146 1.87, C134 1.87, C138 1.87", "C134": "H135 1.09, H137 1.09, H136 1.09, Si133 1.87"}, "bader_charges_e": {"Si133": 2.94, "C134": -0.72}, "homo_lumo_gap_eV": {"r²SCAN+rVV10": 7.08, "HSE06-D3(BJ)": 7.36}}, {"state": "the adsorbed complex", "is": "a minimum off the path, the lowest that was found with the gas whole, which may lie at another site", "energy_eV": -0.39, "lengths_Å": {"Si133–C134": 1.87, "H147–Zr103": 3.12, "H136–F115": 2.49}, "bonded_neighbours_Å": {"Zr103": "O109 1.97, O82 1.99, O91 2.24, F124 2.02, F115 2.07, F94 2.15, F100 2.37", "F115": "Zr103 2.07, Zr97 2.20, Zr113 2.40", "Si133": "C138 1.87, C142 1.87, C134 1.87, C146 1.88", "C134": "H136 1.09, H135 1.09, H137 1.09, Si133 1.87", "H136": "C134 1.09", "H147": "C146 1.09"}, "bader_charges_e": {"Zr103": 2.74, "F115": -0.76, "Si133": 2.94, "C134": -0.73, "H136": -0.01, "H147": -0.05, "sum over the atoms from the gas": 0.03}, "gap_eV": {"r²SCAN+rVV10": 2.53, "HSE06-D3(BJ)": 3.42}, "dipole_e_Å": 0.11}, {"state": "the path's start", "is": "a minimum", "energy_eV": -0.15, "lengths_Å": {"C134–Zr112": 2.76, "Si133–F129": 3.35, "Si133–C134": 1.92}, "other_bonds_since_the_reactants": "Zr65–F95, Zr99–F122, Zr103–F128, Zr104–F121 and Zr107–F131 formed, and F95–Zr107, Zr106–F124, Zr107–F125, Zr108–F126 and Zr112–F121 parted"}, {"state": "the saddle", "is": "a saddle", "energy_eV": 1.19, "lengths_Å": {"C134–Zr112": 2.28, "Si133–F129": 2.35, "Si133–C134": 2.82}, "angles_deg": {"Si133–C134–Zr112": 133, "C134–Si133–F129": 69}, "imaginary_wavenumber_per_cm": 132, "bonded_neighbours_Å": {"Zr112": "O109 2.07, O86 2.18, O88 2.29, F131 2.11, F118 2.18, F102 2.18, F117 2.33, C134 2.28", "F129": "Zr108 2.02", "Si133": "C146 1.84, C142 1.84, C138 1.85", "C134": "H135 1.09, H137 1.09, H136 1.10, Zr112 2.28"}, "bader_charges_e": {"Zr112": 2.65, "F129": -0.76, "Si133": 2.83, "C134": -0.37}, "gap_eV": {"r²SCAN+rVV10": 3.08, "HSE06-D3(BJ)": 3.98}, "dipole_e_Å": 1.09, "other_bonds_since_the_reactants": "Zr65–F95, Zr103–F128, Zr104–F121 and Zr107–F131 formed, and F95–Zr107, Zr106–F124, Zr107–F125, Zr108–F126 and Zr112–F121 parted"}, {"state": "the path's end", "is": "a minimum", "energy_eV": 0.19, "lengths_Å": {"C134–Zr112": 2.21, "Si133–F129": 1.73, "Si133–C134": 3.68}, "bonded_neighbours_Å": {"Zr112": "O109 2.07, O86 2.22, O88 2.34, F131 2.13, F118 2.19, F102 2.22, F117 2.30, C134 2.21", "F129": "Si133 1.73, Zr108 2.25", "Si133": "F129 1.73, C142 1.84, C146 1.85, C138 1.85", "C134": "H136 1.08, H135 1.09, H137 1.09, Zr112 2.21"}, "bader_charges_e": {"Zr112": 2.6, "F129": -0.87, "Si133": 3.01, "C134": -0.4}, "gap_eV": {"r²SCAN+rVV10": 2.52, "HSE06-D3(BJ)": 3.46}, "dipole_e_Å": 0.64, "other_bonds_since_the_reactants": "Zr65–F95, Zr103–F128, Zr104–F121 and Zr107–F131 formed, and F95–Zr107, Zr106–F124, Zr107–F125, Zr108–F126 and Zr112–F121 parted"}, {"state": "the surface after the step", "is": "a minimum", "lengths_Å": {"C134–Zr112": 2.21}, "stiff_vibrations_per_cm": [1411, 1419, 3005, 3086, 3116], "bonded_neighbours_Å": {"Zr112": "O109 2.09, O86 2.23, O88 2.41, F131 2.11, F118 2.18, F102 2.20, F117 2.31, C134 2.21", "C134": "H135 1.09, H136 1.09, H137 1.10, Zr112 2.21"}, "bader_charges_e": {"Zr112": 2.6, "C134": -0.43}, "gap_eV": {"r²SCAN+rVV10": 2.42, "HSE06-D3(BJ)": 3.33}, "band_edges_from_the_vacuum_eV": {"r²SCAN+rVV10": {"highest_filled": -7.57, "lowest_empty": -5.15}, "HSE06-D3(BJ)": {"highest_filled": -8.22, "lowest_empty": -4.89}}, "dipole_e_Å": -0.1, "other_bonds_since_the_reactants": "Zr65–F95, Zr103–F128, Zr104–F121 and Zr107–F131 formed, and F95–Zr107, Zr106–F124, Zr107–F125, Zr108–F126, Zr112–F121 and Zr113–F123 parted"}, {"state": "the leaving gas", "is": "a molecule of SiC₃H₉F", "lengths_Å": {"Si133–F129": 1.61}, "bonded_neighbours_Å": {"F129": "Si133 1.61", "Si133": "F129 1.61, C146 1.86, C138 1.86, C142 1.86"}, "bader_charges_e": {"F129": -0.88, "Si133": 3.06}, "homo_lumo_gap_eV": {"r²SCAN+rVV10": 7.31, "HSE06-D3(BJ)": 7.63}}]}, "structures": {"about": "Positions in Å of the reacting groups and the atoms that hold them, with the vacuum along +z. The minima and saddles are r²SCAN+rVV10's. The slab is periodic in its plane, so two bonded atoms may be printed a cell apart.", "the path's start": "Zr108 2.12 5.82 14.58; Zr112 -1.29 3.53 14.98; F129 1.86 4.92 16.25; Si133 0.33 4.30 19.18; C134 -0.79 4.18 17.62; H135 -1.68 4.81 17.73; H136 -0.10 4.56 16.86; H137 -1.05 3.13 17.55; C138 -0.76 3.86 20.63; H139 -1.60 4.55 20.73; H140 -1.17 2.85 20.53; H141 -0.18 3.89 21.56; C142 0.97 6.04 19.31; H143 0.15 6.76 19.39; H144 1.60 6.15 20.20; H145 1.57 6.31 18.44; C146 1.69 3.05 18.96; H147 1.30 2.05 18.78; H148 2.35 3.31 18.13; H149 2.31 3.00 19.86", "the saddle": "Zr108 2.13 5.81 14.55; Zr112 -1.29 3.53 15.04; F129 1.89 4.83 16.30; Si133 1.58 4.51 18.60; C134 -0.83 4.10 17.20; H135 -1.53 4.79 17.66; H136 0.15 4.59 17.10; H137 -0.78 3.17 17.76; C138 0.33 4.97 19.89; H139 -0.13 5.93 19.65; H140 -0.45 4.23 20.02; H141 0.88 5.10 20.83; C142 2.95 5.74 18.61; H143 2.62 6.71 18.23; H144 3.26 5.88 19.65; H145 3.80 5.40 18.02; C146 2.04 2.74 18.48; H147 1.20 2.06 18.33; H148 2.80 2.57 17.72; H149 2.50 2.48 19.45", "the path's end": "Zr108 2.17 5.81 14.55; Zr112 -1.30 3.52 15.09; F129 2.12 4.82 16.57; Si133 2.46 4.80 18.27; C134 -0.97 3.94 17.24; H135 -1.73 4.61 17.64; H136 0.01 4.37 17.40; H137 -1.04 2.98 17.75; C138 1.24 5.96 19.04; H139 1.17 6.88 18.46; H140 0.24 5.56 19.17; H141 1.63 6.23 20.03; C142 4.15 5.47 18.58; H143 4.17 6.56 18.52; H144 4.40 5.19 19.60; H145 4.93 5.07 17.94; C146 2.28 3.02 18.70; H147 1.31 2.61 18.39; H148 3.07 2.42 18.24; H149 2.35 2.90 19.78"}, "notes_on_the_results": {"doubts": ["By the path's start, Zr65–F95 formed too. The equation doesn't show that, and the energies include it.", "The highest saddle lies 0.7 eV above the top of the potential's best path. Either the potential is that far off here, or DFT has lost a lower route.", "At the path's start F95 has already moved 1.0 Å, and bonded to a new metal atom. That move's saddle wasn't sought, and may be the higher one.", "This path leaves the surface 0.72 eV above its lowest form, so its reaction energy, and any rise to its products, overstate what the exchange has to cost."]}, "run_times": ["search for a molecule's low forms with the learned potential OrbMol-v2, 2 runs (14 to 17 atoms): 22 to 34 s each on 8 vCPUs (AMD EPYC).", "search for the step's paths with the learned potential PET-MAD and D3(BJ) (149 atoms): 4,681 s on 16 vCPUs (AMD EPYC).", "r²SCAN+rVV10 relaxation, with the learned potential PET-MAD choosing the steps, 7 runs (132 to 149 atoms): 43 to 118 s each on 16 vCPUs (AMD EPYC).", "r²SCAN+rVV10 single point, with a search for lower electronic states, 10 runs (132 to 149 atoms): 85 to 240 s each on 16 vCPUs (AMD EPYC).", "r²SCAN+rVV10 relaxation of a molecule in the DFT code, with the learned potential PET-MAD choosing the steps, 3 runs (14 to 17 atoms): 24 to 28 s each on 8 vCPUs (AMD EPYC).", "r²SCAN+rVV10 single point of a molecule in the DFT code, with a search for lower electronic states, 5 runs (14 to 17 atoms): 28 to 65 s each on 8 vCPUs (AMD EPYC).", "r²SCAN+rVV10 search for saddles and their ends in the DFT code, with the learned potential PET-MAD choosing the steps (149 atoms): 1,531 s on 16 vCPUs (AMD EPYC).", "rev-vdW-DF2 single point of a molecule in the DFT code, with a search for lower electronic states, 4 runs (14 to 17 atoms): 20 to 42 s each on 8 vCPUs (AMD EPYC, Intel Xeon).", "RPBE single point of a molecule in the DFT code, with a search for lower electronic states, 4 runs (14 to 17 atoms): 11 to 24 s each on 8 vCPUs (AMD EPYC).", "HSE06-D3(BJ) single point of a molecule in the DFT code, with a search for lower electronic states, 3 runs (14 to 17 atoms): 30 to 38 s each on 8 vCPUs (AMD EPYC).", "ωB97M-V single point of a molecule in the DFT code, with a search for lower electronic states, 2 runs (14 to 17 atoms): 81 to 174 s each on 8 vCPUs (AMD EPYC, Intel Xeon).", "rev-vdW-DF2 single point, with a search for lower electronic states, 2 runs (132 to 135 atoms): 47 to 62 s each on 16 vCPUs (AMD EPYC).", "RPBE single point, with a search for lower electronic states, 2 runs (132 to 135 atoms): 34 to 52 s each on 16 vCPUs (AMD EPYC).", "HSE06-D3(BJ) single point, with a search for lower electronic states, 2 runs (132 to 135 atoms): 19 to 31 s each on one H200.", "ωB97M-V single point, with a search for lower electronic states, 2 runs (132 to 135 atoms): 46 to 62 s each on one H200.", "rev-vdW-DF2 single points on 4 structures in the DFT code, with a search for lower electronic states (149 atoms): 385 s on 16 vCPUs (AMD EPYC).", "RPBE single points on 4 structures in the DFT code, with a search for lower electronic states (149 atoms): 223 s on 16 vCPUs (AMD EPYC).", "HSE06-D3(BJ) single points on 4 structures in the DFT code, with a search for lower electronic states (149 atoms): 88 s on one H200.", "ωB97M-V single points on 4 structures in the DFT code, with a search for lower electronic states (149 atoms): 222 s on one H200.", "r²SCAN+rVV10 force constants by finite differences in the DFT code, 5 runs (132 to 149 atoms): 162 to 1,534 s each on 16 vCPUs (AMD EPYC).", "r²SCAN+rVV10 force constants by finite differences in the DFT code, 2 runs (14 to 17 atoms): 465 to 525 s each on 8 vCPUs (AMD EPYC).", "search for bound states with the learned potential PET-MAD and D3(BJ) (149 atoms): 288 s on 16 vCPUs (Intel Xeon).", "search for low forms with the learned potential PET-MAD and D3(BJ) (135 atoms): 1,459 s on 16 vCPUs (AMD EPYC).", "r²SCAN+rVV10 relaxation of a molecule in the DFT code, with the learned potential OrbMol-v2 choosing the steps, 2 runs (14 to 17 atoms): 19 to 21 s each on 16 vCPUs (AMD EPYC).", "HSE06-D3(BJ) single point of a molecule in the DFT code, with a search for lower electronic states (17 atoms): 10 s on one H200.", "ωB97M-V single point of a molecule in the DFT code, with a search for lower electronic states, 2 runs (14 to 17 atoms): 18 s each on one H200.", "a run of the DFT code that needed more memory (14 atoms): 55 s on 8 vCPUs (AMD EPYC)."]}